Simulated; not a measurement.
{"formula": "C24H16Cl2Cu2N2O2", "space_group": "P-1", "property": "Bader charges", "method": {"name": "r²SCAN+rVV10, with Bader's analysis of the density", "program": "our DFT code", "known_error": "In our tests on over 100 crystals, our DFT code's and VASP's mean charges of an element differed by 0.01 e in the median, and by about 0.3 e at most, in perchlorates, where our DFT code's match a calculation with all the electrons."}, "notes": ["Sites are numbered by element in the order of the structure's list, and are given only where an element's atoms differ by 0.05 e or more.", "A Bader charge is not an oxidation state: in a salt it's usually smaller, and in an alloy it also counts how the atoms share the space.", "Our own script averages the atoms' charges, and gives any maximum of the density on a bond between two like atoms of a non-metal or metalloid to those atoms.", "The remaining notes are on the crystal's structure and ground state.", "r²SCAN binds monovalent Cu in halides too weakly against divalent Cu and the metal, by 0.3 to 0.5 eV for each Cu atom in our tests against measurement. So it makes the real CuCl, CuBr and CuI unstable, and halides with less Cu too stable.", "r²SCAN+rVV10 puts Cu's and Ag's filled d levels too high, so such a compound's gap is typically 0.6 to 1.1 eV too narrow, and can close."], "structure": {"cell": {"a": 3.651, "b": 11.384, "c": 11.663, "alpha": 88.76, "beta": 80.56, "gamma": 86.59}, "sites": [["N", "2i", 0.044, 0.2911, 0.1251], ["H", "2i", 0.1104, 0.4172, 0.6368], ["H", "2i", 0.1476, 0.9464, 0.1917], ["H", "2i", 0.1794, 0.238, 0.7538], ["H", "2i", 0.1954, 0.9359, 0.5452], ["H", "2i", 0.2623, 0.573, 0.7688], ["H", "2i", 0.39, 0.4231, 0.4286], ["H", "2i", 0.4747, 0.7916, 0.0653], ["H", "2i", 0.4798, 0.9413, 0.3386], ["Cu", "2i", 0.1553, 0.3894, 0.9884], ["C", "2i", 0.1161, 0.1787, 0.147], ["C", "2i", 0.1613, 0.6639, 0.7739], ["C", "2i", 0.2073, 0.7512, 0.6922], ["C", "2i", 0.2662, 0.3406, 0.5965], ["C", "2i", 0.3055, 0.9701, 0.1084], ["C", "2i", 0.3026, 0.2385, 0.6627], ["C", "2i", 0.3131, 0.0887, 0.0727], ["C", "2i", 0.3482, 0.8587, 0.5055], ["C", "2i", 0.381, 0.7562, 0.5721], ["C", "2i", 0.4218, 0.3436, 0.48], ["C", "2i", 0.4894, 0.8829, 0.037], ["C", "2i", 0.5066, 0.861, 0.389], ["O", "2i", 0.0308, 0.8517, 0.7427], ["Cl", "2i", 0.2892, 0.5774, 0.1262]], "relaxed_in": "r²SCAN+rVV10", "starting_structure": "a measured one from the Crystallography Open Database"}, "values": {"mean_charges_e": {"N": -1.28, "H": 0.07, "Cu": 0.66, "C": 0.16, "O": -1.15, "Cl": -0.65}, "charges_of_unlike_sites_e": {"H1": 0.06, "H2": 0.07, "H3": 0.06, "H4": 0.06, "H5": 0.14, "H6": 0.05, "H7": 0.09, "H8": 0.04, "C1": 1.12, "C2": 0.46, "C3": 0.41, "C4": -0.02, "C5": -0.02, "C6": -0.02, "C7": 0.02, "C8": -0.02, "C9": 0.02, "C10": -0.03, "C11": -0.02, "C12": -0.03}, "mean_basin_volumes_Å3": {"N": 12.6, "H": 6.3, "Cu": 13.8, "C": 10.1, "O": 14.1, "Cl": 27.0}}, "ground_state": {"method": "r²SCAN+rVV10", "program": "our DFT code", "energy_above_hull_meV_per_atom": 236, "magnetic_order": "none"}, "run_times": {"this_property": ["Our DFT code, r²SCAN+rVV10 single point with Bader charges (48 atoms, 90 k-points): 46 s on 16 vCPUs (AMD EPYC)."]}}